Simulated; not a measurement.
{"formula": "KNaMg2Si4O10F2", "space_group": "C2/m", "property": "relaxed structure and formation energy", "method": {"name": "r²SCAN", "program": "dft", "known_error": "On oxides and halides in our tests, it missed measured formation enthalpies by 0.07 eV per atom and volumes by 1% on average. Its competing phases and elements may have used any of our builds. Put on one zero, their energies agreed within 0.13 meV per atom in nine of ten, but about one magnetic run in fifty ended in another state."}, "notes": ["A learned potential took the relaxation's first steps, and DFT finished it. No distortion of lower symmetry was looked for, except any that an order of spins or orbitals brings, so the crystal may be unstable against one.", "The hull is built from a list of measured and predicted phases of these elements, in the same method. Most of those were relaxed by a learned potential and then loosely by DFT, which in a few left the potential's cell as it was.", "A label such as O1 counts that element's sites, in the structure's order.", "Our list of phases has no other structure of this formula, so none was compared.", "The gap in r²SCAN is typically 20 to 30% too narrow, by our tests."], "values": {"formation_energy_eV_per_atom": -3.083, "energy_above_hull_meV_per_atom": 0, "cohesive_energy_eV_per_atom": 5.79, "band_gap_eV": 6.14, "gap_is_direct": true, "least_direct_gap_eV": 6.14, "density_g_per_cm3": 2.9, "volume_Å3_per_atom": 12.06, "magnetic_order": "none", "dimensions_of_bonding": 3, "is_polar": false, "nearest_neighbours_Å": {"Si–O": 1.58, "Mg–F": 1.99, "Na–F": 2.22, "K–O": 3.06}, "neighbours": {"K": "12 O at 3.06 to 3.19 Å", "Na": "2 F at 2.22 Å and 4 O at 2.24 Å [NaF₂O₄ octahedron, angles 83 to 97°]", "Mg": "2 F at 1.99 Å and 4 O (2 at 2.04 and 2 at 2.06 Å) [MgF₂O₄ octahedron, angles 82 to 95°]", "Si": "4 O (1 at 1.58, 1 at 1.64 and 2 at 1.65 Å) [SiO₄ tetrahedron, angles 106 to 114°]", "O1 and O3": "2 Si at 1.64 to 1.65 Å (132 to 139° apart) and 2 K at 3.06 to 3.19 Å", "O2": "1 Si at 1.58 Å, 2 Mg at 2.04 and 2.06 Å and 1 Na at 2.24 Å", "F": "2 Mg at 1.99 Å (98° apart) and 1 Na at 2.22 Å"}, "shortest_distances_of_other_pairs_Å": {"Mg–Mg": 3.01, "Si–Si": 3.02, "Na–Mg": 3.03, "Mg–Si": 3.22, "Na–Si": 3.3, "K–Si": 3.76}, "lowest_mixture_of_other_formulas": [{"formula": "NaMg3Si4O11F", "space_group": "C2", "share_of_atoms": 0.444, "formation_energy_eV_per_atom": -3.066, "structure_is_from": "the Materials Project"}, {"formula": "K2MgSi4O10", "space_group": "P-1", "share_of_atoms": 0.283, "formation_energy_eV_per_atom": -2.914, "structure_is_by_analogy": true}, {"formula": "SiO2", "space_group": "P3_221", "share_of_atoms": 0.133, "formation_energy_eV_per_atom": -3.021, "structure_is_from": "the Materials Project"}, {"formula": "KMgF3", "space_group": "Pm-3m", "share_of_atoms": 0.083, "formation_energy_eV_per_atom": -3.577, "structure_is_from": "the Materials Project"}, {"formula": "NaF", "space_group": "Fm-3m", "share_of_atoms": 0.056, "formation_energy_eV_per_atom": -2.951, "structure_is_from": "the Materials Project"}], "energy_above_that_mixture_meV_per_atom": -30}, "measured": ["Measured: volume 12.02 Å³/atom (diffraction)."], "structure": {"cell": {"a": 5.291, "b": 9.079, "c": 10.238, "beta": 101.25}, "sites": [["K", "2a", 0, 0, 0], ["Na", "2d", 0, 0.5, 0.5], ["Mg", "4h", 0, 0.1659, 0.5], ["Si", "8j", 0.0816, 0.33, 0.2259], ["O", "4i", 0.447, 0, 0.8307], ["O", "8j", 0.1407, 0.3187, 0.3833], ["O", "8j", 0.1909, 0.2473, 0.8403], ["F", "4i", 0.0945, 0, 0.3913]], "relaxed_in": "r²SCAN", "before_relaxation": {"source": "a calculated one from the Materials Project", "space_group": "C2/m", "cell": {"a": 5.35, "b": 9.173, "c": 10.429, "beta": 101.35}, "sites": [["K", "2a", 0, 0, 0], ["Na", "2d", 0, 0.5, 0.5], ["Mg", "4h", 0, 0.166, 0.5], ["Si", "8j", 0.0811, 0.3299, 0.2274], ["O", "4i", 0.448, 0, 0.8291], ["O", "8j", 0.1407, 0.3183, 0.3835], ["O", "8j", 0.1919, 0.2474, 0.8387], ["F", "4i", 0.0947, 0, 0.3926]]}}, "notes_on_the_results": {"notes": ["Through its 4 O and 2 F, Na shares edges with 6 Mg, and corners with 4 Si. Through its 4 O and 2 F, Mg shares edges with 3 Na and 3 Mg, and corners with 4 Si. Through its 4 O, Si shares corners with 1 Na, 2 Mg and 3 Si (Si–O–Si 132 to 139°). That count leaves out K.", "The formation energy is relative to bcc K, bcc Na, hcp Mg, diamond Si, O₂ molecules and F₂ molecules.", "The relaxed crystal is itself among the listed phases, one from the Materials Project, and the Materials Project or the COD lists a sample in its space group.", "No moments survive from a start with parallel spins.", "The band gap is direct, at Γ."]}, "run_times": {"relaxation_and_ground_state": ["The learned potential PET-MAD, first guess at the structure, which DFT may not use (20 atoms): 15 s on 4 vCPUs (AMD EPYC).", "r²SCAN single point (20 atoms, 45 k-points, spin-polarised): 14 s on 4 vCPUs (AMD EPYC).", "r²SCAN single point (20 atoms, 144 k-points): 7 s on 16 vCPUs (AMD EPYC).", "r²SCAN relaxation (20 atoms, 45 k-points, 4 steps): 8 s on 16 vCPUs (AMD EPYC).", "r²SCAN single point with band energies (20 atoms, 45 k-points, bands at 78 k-points): 8 s on 16 vCPUs (AMD EPYC).", "r²SCAN single point with band energies (20 atoms, 45 k-points, bands at 5 k-points): 9 s on 4 vCPUs (AMD EPYC).", "Together these used 8.7 vCPU-minutes."]}}